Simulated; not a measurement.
{"formula": "HfRh4Zn2Ga", "space_group": "P4/mmm", "property": "surface energy and work function", "of": {"face": "(1 0 1)", "terminations": ["half a plane of Zn, with Rh at 0.84 Å beneath it as cut", "half a plane of Zn, with Rh at 0.84 Å beneath it as cut"]}, "method": {"name": "r²SCAN on a slab", "program": "dft", "known_error": "In our r²SCAN tests, work functions were 0.2 eV too low on average and up to 0.7 (37 faces of 16 crystals), and five elements' mean surface energies within 21% of measurement; compounds' are untested."}, "notes": ["The surface stress is rough: in our test on one face of a metal, it went from 0.8 to 1.9 N/m with the mesh and the thickness.", "The cut leaves half of one plane on each side, and a face that ends in a whole plane can have very different values.", "The cut breaks 24.8 Rh–Zn (2.60 to 2.69 Å), 15.5 Rh–Rh (2.94 to 3.03 Å), 9.3 Hf–Zn (3.03 to 3.08 Å), 9.3 Zn–Ga (3.03 to 3.08 Å), 6.2 Hf–Rh (2.69 Å) and 6.2 Rh–Ga (2.60 Å) bonds per nm², for the two new faces together.", "The slab's two sides end in the same planes, but their atoms may lie differently, so its energy and stress are their means, and any pair of numbers has one for each.", "The slab is bare and stoichiometric. A learned potential (PET-OMat) chose its cut and starting positions, from which r²SCAN relaxed it, with its middle held. A reconstruction may have been missed, and no other thickness was tried.", "The values leave out spin–orbit coupling."], "structure": {"cell": {"a": 4.292, "c": 6.166}, "sites": [["Hf", "1a", 0, 0, 0], ["Rh", "4i", 0, 0.5, 0.262], ["Zn", "1b", 0, 0, 0.5], ["Zn", "1c", 0.5, 0.5, 0], ["Ga", "1d", 0.5, 0.5, 0.5]], "relaxed_in": "r²SCAN", "starting_structure": "a calculated one from the Open Quantum Materials Database", "slab": {"atoms": 24, "thickness_A": 10.6, "surface_cell": {"a": 4.29, "b": 7.51, "gamma": 90.0}}}, "values": {"mean_surface_energy_J_per_m2": 2.31, "work_function_eV": [4.42, 4.42], "mean_tensile_surface_stress_averaged_over_directions_N_per_m": 1.7, "outer_atoms_move_out_from_slab_middle_A": [{"Zn": -0.05}, {"Zn": -0.15}]}, "ground_state": {"method": "r²SCAN", "program": "dft", "energy_above_hull_meV_per_atom": 0, "magnetic_order": "none"}, "notes_on_the_results": {"notes": ["Another cut of this face gives 2.36 J/m², as the mean of its two sides.", "Another cut of this face gives 2.3 J/m²."]}, "run_times": {"this_property": ["The learned potential PET-OMat, first guess at the structure, which DFT may not use (8 atoms): 9 s on 4 vCPUs (AMD EPYC).", "The learned potential PET-OMat, screening and relaxations of candidate slabs, 3 runs (at most 112 atoms): from 40 s (1 face) to 3.3 min (13 faces) on 16 vCPUs (AMD EPYC), summing to 4.7 min.", "r²SCAN relaxation in a fixed cell, 6 runs (cell with vacuum): from 24 s (24 atoms, 81 k-points, 5 steps) to 2.5 min (48 atoms, 25 k-points, 5 steps) on 16 vCPUs, summing to 7.8 min.", "r²SCAN single point, 8 runs: from 21 s (16 atoms, 891 k-points) to 3.9 min (48 atoms, 56 k-points, cell with vacuum) on 16 vCPUs, summing to 10 min.", "r²SCAN single point, 3 runs (8 atoms): from 33 s (1,859 k-points) to 1.7 min (1,976 k-points) on 4 vCPUs (Intel Xeon), summing to 3.2 min.", "Together these used 6.3 vCPU-hours.", "These runs were for 6 cuts of its faces together."]}}